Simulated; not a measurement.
{"fragment": "Si2H6", "formula": "Si2H6", "face": "Cu(111)", "about": "Part of a network of reactions for the thermal atomic layer deposition of Cu on itself. The slab was cut from the crystal at rev-vdW-DF2's lattice (a = 3.608 Å), and is 6.2 Å thick, with its lowest 50% of atoms held. In rev-vdW-DF2's tests of this slab with Cl, CO and an adatom, a finer k-mesh than the energies' moved an energy of adsorption by up to 0.02 eV (1.4%), a wider cell (where the site was the same) by 0.03 eV (2.2%), and more held layers by 0.04 eV (3.0%), where the percentages are of those energies' mean size.", "method": "Plane-wave PAW DFT. rev-vdW-DF2 made the structures and vibrations, from starts that learned potentials proposed, and r²SCAN+rVV10, optB88-vdW and RPBE are single points on those structures. optB88-vdW is close kin to rev-vdW-DF2, so their agreement shows little, and RPBE has no dispersion, so it binds large fragments too weakly. A star marks what is adsorbed. Each fragment is alone in its cell on a clean face, where a film that grows is crowded and rough. Energies are electronic, with no zero-point energy unless they say so. The slab is Cu64, with its lowest 32 atoms held, in a cell of 0.90 nm² by 22.5 Å, with a dipole correction. Its k-mesh is 2×2 shifted for structures and 4×4 shifted for energies, which are extrapolated from a Gaussian smearing of 0.2 eV. Each energy had a search for lower electronic states. rev-vdW-DF2's also tested for a magnet, and the other methods have spin only where it found one. Free molecules and solids were relaxed in rev-vdW-DF2 too, in cells and meshes of their own, and each method has one cutoff for them and the slab. Atoms count as bonded within 1.22 times the sum of their covalent radii plus 0.1 Å, and hollows of different stacking aren't told apart. Wavenumbers are with the slab held still, so by the reduced mass the stretch of a bond to one of its atoms is too low, by up to about half where that atom is much the lighter.", "search": "The learned potential PET-MAD relaxed 40 starts, which were made by bringing the free molecule down onto the face, and as that could put its centre on the slab, 24 more that were docked. It then tried 16 changes to the lowest. Another learned potential relaxed 96 more starts. DFT relaxed 5 of the proposed structures.", "known_errors": ["Against 9 binding energies of H, O and small molecules on Ru, Rh and Ir, derived from measurements, the mean absolute error was 0.33 eV (29% of the mean size) in rev-vdW-DF2, 0.49 (43%) in r²SCAN+rVV10, 0.33 (29%) in optB88-vdW and 0.29 (25%) in RPBE. In rev-vdW-DF2, all of them were too strong. RPBE's error is mostly that of NH₃ and two alkanes, which it binds too weakly or not at all. In rev-vdW-DF2, 7 differences between them of over 0.2 eV (0.61 on average) were 25% off, and 100% had the right sign. So rev-vdW-DF2 missed our pass mark (0.2 eV and 25%, with differences under 50% off and 85% right in sign). Trends between faces are barely tested. No measured case had a halogen, a precursor or a large ligand, or was on Mo or a compound.", "A random 75 early fragments were searched again, about three times as hard and from another seed. In rev-vdW-DF2 that found a state over 0.1 eV lower (3% of a mean formation energy) in 6 of them, by at most 0.8 eV. The larger ones among them had had about 50 to 65 starts on PET-MAD, where later ones have 112."], "first_starts_that_became_something_else_on_PET-MAD": {"SiH3SiH2* + H*": 14, "SiH2SiH2* + 2 H*": 1}, "adsorption_energy_eV": {"reaction": "Si2H6(g) → Si2H6*", "rev-vdW-DF2": -0.98, "r²SCAN+rVV10": -1.53, "optB88-vdW": -0.82, "RPBE": 0.05, "range": "1.58 eV, 187% of their mean size (0.71 eV without RPBE)", "signs": "differ, but only by RPBE's"}, "formation_energy_eV": {"reaction": "2 SiH4(g) → Si2H6* + H2(g)", "rev-vdW-DF2": -0.87, "r²SCAN+rVV10": -1.4, "optB88-vdW": -0.69, "RPBE": 0.17, "range": "1.57 eV, 201% of their mean size (0.71 eV without RPBE)", "signs": "differ, but only by RPBE's"}, "desorption": {"about": "Whole, by detailed balance with an ideal gas, assuming that every collision sticks with no barrier, on 15 sites a nm². It may react sooner. The adsorbate's atoms vibrate harmonically on a rigid slab, with imaginary modes and those under 50 cm⁻¹ raised to that, which understates the entropy of what is loosely bound.", "°C": [200, 300, 400], "rev-vdW-DF2_zero_point_change_on_adsorbing_eV": -0.03, "free_energy_of_adsorption_at_10_Pa_eV": {"rev-vdW-DF2": [0.23, 0.49, 0.74], "r²SCAN+rVV10": [-0.31, -0.06, 0.19], "optB88-vdW": [0.39, 0.65, 0.9]}, "log10_rate_constant_per_s": {"rev-vdW-DF2": [6.5, 8.2, 9.4], "r²SCAN+rVV10": [0.7, 3.4, 5.4], "optB88-vdW": [8.2, 9.6, 10.7], "range": [7.5, 6.2, 5.3]}, "unbound_at_this_structure_or_too_weakly_bound_for_a_rate_in": ["RPBE"]}, "in_rev-vdW-DF2": {"bonded": "Si to 3 Cu (×2); H to 1 Cu (×2)", "bonds_to_the_slab_Å": {"Si1–Cu(s)": [2.36, 2.37, 2.81], "H3–Cu(s)": [1.73], "Si5–Cu(s)": [2.36, 2.37, 2.85], "H7–Cu(s)": [1.73]}, "own_bonds_Å": {"Si1–H2": 1.5, "Si1–H3": 1.61, "Si1–H4": 1.5, "Si1–Si5": 2.9, "Si5–H6": 1.5, "Si5–H7": 1.61, "Si5–H8": 1.5}, "bader_charge_e": 0.01, "bader_charges_e": {"Si1": 1.81, "H2": -0.62, "H3": -0.55, "H4": -0.63, "Si5": 1.81, "H6": -0.62, "H7": -0.55, "H8": -0.63}, "work_function_eV": {"clean": 5.02, "with_it": 4.77}, "d_band_centre_of_the_bonded_atoms_when_clean_eV": -2.44, "largest_move_of_a_slab_atom_Å": 0.2, "wavenumbers_cm-1": "59 84 159 204 247 253 324 342 382 386 530 551 750 757 869 903 1075 1080 1484 1504 2087 2092 2111 2114", "poses_and_their_eV_above_it_on_the_structures_mesh": [["Si to 3 Cu (×2); H to 1 Cu (×2)", 0.0], ["Si to 3 Cu (×2); H to 1 Cu (×2)", 0.05]], "structure_Å": "Si1 0.00 0.00 2.07; H2 -1.00 0.36 3.13; H3 0.58 1.47 1.74; H4 1.14 -0.67 2.77; Si5 -1.94 -2.16 2.08; H6 -0.94 -2.54 3.13; H7 -2.54 -3.61 1.74; H8 -3.07 -1.48 2.79; Cu(s) 1.57 -1.08 0.00; Cu(s) 0.30 1.20 0.06; Cu(s) -0.99 -1.07 0.20; Cu(s) -2.29 -3.33 0.06; Cu(s) -3.56 -1.05 0.00"}, "run_times": ["a search for a fragment's poses with the learned potential PET-MAD (72 atoms): 480 s on 16 vCPUs (Intel Xeon).", "relaxations with a learned potential, and not DFT (72 atoms): 12 s on one shared H100.", "rev-vdW-DF2 relaxation of a slab, 6 runs (64 to 72 atoms): 33 to 267 s each on 16 vCPUs (AMD EPYC, Intel Xeon).", "rev-vdW-DF2 single point on a slab, with a search for lower electronic states, 3 runs (64 to 72 atoms): 61 to 1,147 s each on 16 vCPUs (AMD EPYC, Intel Xeon).", "r²SCAN+rVV10 single point on a slab, with a search for lower electronic states, 2 runs (64 to 72 atoms): 156 to 190 s each on 16 vCPUs (AMD EPYC).", "optB88-vdW single point on a slab, with a search for lower electronic states, 2 runs (64 to 72 atoms): 51 to 150 s each on 16 vCPUs (AMD EPYC, Intel Xeon).", "RPBE single point on a slab, with a search for lower electronic states, 2 runs (64 to 72 atoms): 35 to 42 s each on 16 vCPUs (AMD EPYC).", "rev-vdW-DF2 force constants of an adsorbate by finite differences in the DFT code, 2 runs (72 atoms): 296 to 408 s each on 16 vCPUs (AMD EPYC, Intel Xeon)."]}